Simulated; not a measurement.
{"series": "Selective deposition: a molecule's loss from a layer of aniline on amorphous TiO₂ with 4.1 OH per nm², by each co-reactant", "what_changes": "the co-reactant", "about": "These values are gathered from the members' own records, and the series may have further members that aren't given here. A pair of members is compared in the methods that have both. The methods disagree on it if two put it in opposite orders, each by more than any stated margin, and it's otherwise too close to tell if one is within that margin. Signs are counted likewise. A percentage is null where the mean size is within the margin. Agreement between methods doesn't show that they're right.", "quantities": [{"quantity": "the energy of the fastest reaction's top, from the reactants, in eV", "methods_and_checks": ["Each member is the first loss from one small, full layer, of a molecule from its better-held half (or of the nearest pairs, for a disulfide). A molecule's going back as it came is left out of the losses by heat. Which sorts were searched depends on what lies near those molecules, such as a proton of the face's, so a difference between members may be their packings' doing. A lower path, or another reaction altogether, may exist. Plane-wave PAW DFT on slabs in the DFT code. Learned potentials proposed the structures, r²SCAN+rVV10 converged them, and any other method is a single point on those. Energies have no zero-point terms. The fastest of the searched reactions is taken for each member, by transition-state theory at 250 °C and 10 Pa, so its sort can change along the series. No rate can exceed the gas's collisions with a site. A star marks what is bound to the surface, and an amorphous face is one small patch, whose sites may not be typical. A product can fall back until its by-product leaves, or until a further step uses it up, which is assumed to take a second. An H atom that splits off an arriving molecule on a metal is assumed not to return. This method's transition states missed our check against measurements: r²SCAN+rVV10 put 18 of 19, mostly of small molecules on silicon and metals, lower against the gas than experiments do, and was off by 0.38 eV on average (76% of their mean size, or 3.7 decades in a rate at 250 °C), and rev-vdW-DF2 by 0.30 eV (59%). A second check judged r²SCAN+rVV10's mean errors by pass marks that we fixed beforehand. Its measurements are mostly of small molecules, and its desorptions mostly of weakly bound ones, near 200 K. The 55 free-energy barriers to desorption from metals were 22% off, mostly too high, which passes, but is no better than guessing one value for all (rev-vdW-DF2 was 30% off, mostly too low, and misses). Without Au and Ag r²SCAN+rVV10's error is 32%, which would miss. The 31 on bare oxides and graphite were 18% off, which passes (rev-vdW-DF2 was 29% off, and misses). The 20 prefactors of desorption were 1.5 decades off, mostly too high, which only just passes, but is no better than guessing one value for all. The 16 free-energy barriers to a first reaction on metals were 26% off, mostly too low, which misses (rev-vdW-DF2 was 26% off, mostly too low, and misses). The 14 free-energy barriers to a layer's decomposition on metals were 51% off, mostly too high, which misses, and is no better than guessing one value for all (rev-vdW-DF2 was 50% off, and misses). The worst was four times too high, in a perfect layer that left its fragments no free site, and 3 more layers gave no value. The 10 chances that a precursor reacts at a collision were 4.2 decades off, too high in 8, which misses, and is no better than guessing one value for all (rev-vdW-DF2 was 4.0 decades off, too high in 8, and misses). About half of those references are our estimates from the dose that saturates a face, whereas the calculation is for its best site. The 12 chances that H₂ or CH₄ reacts at a collision with a metal were 1.6 decades off, too high in 12, which passes (rev-vdW-DF2 was 1.0 decades off, too high in 10, and passes). The 43 full layers' densities were 27% off, which misses. On metals the outcome was right for 42 of 43 molecules that react on heating, and 18 of 27 that leave whole, which misses. Another 5 of its slowest cases hadn't ended. No rate was checked for a precursor of Mo, Ru or Hf, on a native oxide, or for any precursor on a layer. These are calculated steps on ideal slabs, and no forecast of whether or where a film grows, even where the methods agree. A rule that we built on such steps called 22 of 50 published cases of selective deposition rightly (44%), where always saying “no selectivity” gets 25."], "members": [{"member": "H₂ [hydrogen]", "note": "C₆H₆N* + H₂ → aniline + H*. In r²SCAN+rVV10 its products lie 0.48 eV above that top, which can matter more to its rate. The layer is crowded, in that its weakest molecule gains 0.3 eV less than a lone one in r²SCAN+rVV10. Any one molecule's loss can relieve that, so a fast loss may only thin the layer.", "r²SCAN+rVV10": 0.98, "rev-vdW-DF2": 1.03, "optB88-vdW": 1.01, "HSE06-D3(BJ)": 0.98}, {"member": "H₂O [water]", "note": "C₆H₆N* + H₂O → aniline + OH*. Another proposed path, which might be lower, came to nothing in DFT. The layer is crowded, in that its weakest molecule gains 0.3 eV less than a lone one in r²SCAN+rVV10. Any one molecule's loss can relieve that, so a fast loss may only thin the layer. ", "r²SCAN+rVV10": -0.2, "rev-vdW-DF2": -0.08, "optB88-vdW": -0.16, "HSE06-D3(BJ)": -0.07}], "agreement": {"margin": 0.03, "all methods": {"on_each_member's_sign": {"agree": 2, "disagree": 0}, "on_each_pair's_order": {"agree": 1, "disagree": 0}}, "rev-vdW-DF2 against r²SCAN+rVV10": {"on_each_member's_sign": {"agree": 2, "disagree": 0}, "on_each_pair's_order": {"agree": 1, "disagree": 0}, "mean_difference": 0.085, "mean_absolute_difference_as_percent_of_the_mean_size": 14.4, "mean_absolute_difference_in_changes_between_members_as_percent_of_their_mean_size": 5.9}, "optB88-vdW against r²SCAN+rVV10": {"on_each_member's_sign": {"agree": 2, "disagree": 0}, "on_each_pair's_order": {"agree": 1, "disagree": 0}, "mean_difference": 0.035, "mean_absolute_difference_as_percent_of_the_mean_size": 5.9, "mean_absolute_difference_in_changes_between_members_as_percent_of_their_mean_size": 0.8}, "HSE06-D3(BJ) against r²SCAN+rVV10": {"on_each_member's_sign": {"agree": 2, "disagree": 0}, "on_each_pair's_order": {"agree": 1, "disagree": 0}, "mean_difference": 0.065, "mean_absolute_difference_as_percent_of_the_mean_size": 11.0, "mean_absolute_difference_in_changes_between_members_as_percent_of_their_mean_size": 11.0}}}, {"quantity": "the fastest reaction's barrier from the bound molecule, in eV", "methods_and_checks": ["Each member is the first loss from one small, full layer, of a molecule from its better-held half (or of the nearest pairs, for a disulfide). A molecule's going back as it came is left out of the losses by heat. Which sorts were searched depends on what lies near those molecules, such as a proton of the face's, so a difference between members may be their packings' doing. A lower path, or another reaction altogether, may exist. Plane-wave PAW DFT on slabs in the DFT code. Learned potentials proposed the structures, r²SCAN+rVV10 converged them, and any other method is a single point on those. Energies have no zero-point terms. The fastest of the searched reactions is taken for each member, by transition-state theory at 250 °C and 10 Pa, so its sort can change along the series. No rate can exceed the gas's collisions with a site. A star marks what is bound to the surface, and an amorphous face is one small patch, whose sites may not be typical. A product can fall back until its by-product leaves, or until a further step uses it up, which is assumed to take a second. An H atom that splits off an arriving molecule on a metal is assumed not to return. This method's transition states missed our check against measurements: r²SCAN+rVV10 put 18 of 19, mostly of small molecules on silicon and metals, lower against the gas than experiments do, and was off by 0.38 eV on average (76% of their mean size, or 3.7 decades in a rate at 250 °C), and rev-vdW-DF2 by 0.30 eV (59%). A second check judged r²SCAN+rVV10's mean errors by pass marks that we fixed beforehand. Its measurements are mostly of small molecules, and its desorptions mostly of weakly bound ones, near 200 K. The 55 free-energy barriers to desorption from metals were 22% off, mostly too high, which passes, but is no better than guessing one value for all (rev-vdW-DF2 was 30% off, mostly too low, and misses). Without Au and Ag r²SCAN+rVV10's error is 32%, which would miss. The 31 on bare oxides and graphite were 18% off, which passes (rev-vdW-DF2 was 29% off, and misses). The 20 prefactors of desorption were 1.5 decades off, mostly too high, which only just passes, but is no better than guessing one value for all. The 16 free-energy barriers to a first reaction on metals were 26% off, mostly too low, which misses (rev-vdW-DF2 was 26% off, mostly too low, and misses). The 14 free-energy barriers to a layer's decomposition on metals were 51% off, mostly too high, which misses, and is no better than guessing one value for all (rev-vdW-DF2 was 50% off, and misses). The worst was four times too high, in a perfect layer that left its fragments no free site, and 3 more layers gave no value. The 10 chances that a precursor reacts at a collision were 4.2 decades off, too high in 8, which misses, and is no better than guessing one value for all (rev-vdW-DF2 was 4.0 decades off, too high in 8, and misses). About half of those references are our estimates from the dose that saturates a face, whereas the calculation is for its best site. The 12 chances that H₂ or CH₄ reacts at a collision with a metal were 1.6 decades off, too high in 12, which passes (rev-vdW-DF2 was 1.0 decades off, too high in 10, and passes). The 43 full layers' densities were 27% off, which misses. On metals the outcome was right for 42 of 43 molecules that react on heating, and 18 of 27 that leave whole, which misses. Another 5 of its slowest cases hadn't ended. No rate was checked for a precursor of Mo, Ru or Hf, on a native oxide, or for any precursor on a layer. These are calculated steps on ideal slabs, and no forecast of whether or where a film grows, even where the methods agree. A rule that we built on such steps called 22 of 50 published cases of selective deposition rightly (44%), where always saying “no selectivity” gets 25."], "members": [{"member": "H₂ [hydrogen]", "note": "C₆H₆N* + H₂ → aniline + H*. In r²SCAN+rVV10 its products lie 0.48 eV above that top, which can matter more to its rate. The layer is crowded, in that its weakest molecule gains 0.3 eV less than a lone one in r²SCAN+rVV10. Any one molecule's loss can relieve that, so a fast loss may only thin the layer.", "r²SCAN+rVV10": 1.13, "rev-vdW-DF2": 1.17, "optB88-vdW": 1.2, "HSE06-D3(BJ)": 1.15}, {"member": "H₂O [water]", "note": "C₆H₆N* + H₂O → aniline + OH*. Another proposed path, which might be lower, came to nothing in DFT. The layer is crowded, in that its weakest molecule gains 0.3 eV less than a lone one in r²SCAN+rVV10. Any one molecule's loss can relieve that, so a fast loss may only thin the layer. ", "r²SCAN+rVV10": 0.54, "rev-vdW-DF2": 0.49, "optB88-vdW": 0.52, "HSE06-D3(BJ)": 0.55}], "agreement": {"margin": 0.03, "all methods": {"on_each_member's_sign": {"agree": 2, "disagree": 0}, "on_each_pair's_order": {"agree": 1, "disagree": 0}}, "rev-vdW-DF2 against r²SCAN+rVV10": {"on_each_member's_sign": {"agree": 2, "disagree": 0}, "on_each_pair's_order": {"agree": 1, "disagree": 0}, "mean_difference": -0.005, "mean_absolute_difference_as_percent_of_the_mean_size": 5.4, "mean_absolute_difference_in_changes_between_members_as_percent_of_their_mean_size": 15.3}, "optB88-vdW against r²SCAN+rVV10": {"on_each_member's_sign": {"agree": 2, "disagree": 0}, "on_each_pair's_order": {"agree": 1, "disagree": 0}, "mean_difference": 0.025, "mean_absolute_difference_as_percent_of_the_mean_size": 5.4, "mean_absolute_difference_in_changes_between_members_as_percent_of_their_mean_size": 15.3}, "HSE06-D3(BJ) against r²SCAN+rVV10": {"on_each_member's_sign": {"agree": 2, "disagree": 0}, "on_each_pair's_order": {"agree": 1, "disagree": 0}, "mean_difference": 0.015, "mean_absolute_difference_as_percent_of_the_mean_size": 1.8, "mean_absolute_difference_in_changes_between_members_as_percent_of_their_mean_size": 1.7}}}, {"quantity": "the fastest reaction's effective free-energy barrier G at 250 °C and 10 Pa, in eV, such that its rate for a site is (kT/h) exp(−G/kT)", "methods_and_checks": ["Each member is the first loss from one small, full layer, of a molecule from its better-held half (or of the nearest pairs, for a disulfide). A molecule's going back as it came is left out of the losses by heat. Which sorts were searched depends on what lies near those molecules, such as a proton of the face's, so a difference between members may be their packings' doing. A lower path, or another reaction altogether, may exist. Plane-wave PAW DFT on slabs in the DFT code. Learned potentials proposed the structures, r²SCAN+rVV10 converged them, and any other method is a single point on those. Energies have no zero-point terms. The fastest of the searched reactions is taken for each member, by transition-state theory at 250 °C and 10 Pa, so its sort can change along the series. No rate can exceed the gas's collisions with a site. A star marks what is bound to the surface, and an amorphous face is one small patch, whose sites may not be typical. A product can fall back until its by-product leaves, or until a further step uses it up, which is assumed to take a second. An H atom that splits off an arriving molecule on a metal is assumed not to return. This method's transition states missed our check against measurements: r²SCAN+rVV10 put 18 of 19, mostly of small molecules on silicon and metals, lower against the gas than experiments do, and was off by 0.38 eV on average (76% of their mean size, or 3.7 decades in a rate at 250 °C), and rev-vdW-DF2 by 0.30 eV (59%). A second check judged r²SCAN+rVV10's mean errors by pass marks that we fixed beforehand. Its measurements are mostly of small molecules, and its desorptions mostly of weakly bound ones, near 200 K. The 55 free-energy barriers to desorption from metals were 22% off, mostly too high, which passes, but is no better than guessing one value for all (rev-vdW-DF2 was 30% off, mostly too low, and misses). Without Au and Ag r²SCAN+rVV10's error is 32%, which would miss. The 31 on bare oxides and graphite were 18% off, which passes (rev-vdW-DF2 was 29% off, and misses). The 20 prefactors of desorption were 1.5 decades off, mostly too high, which only just passes, but is no better than guessing one value for all. The 16 free-energy barriers to a first reaction on metals were 26% off, mostly too low, which misses (rev-vdW-DF2 was 26% off, mostly too low, and misses). The 14 free-energy barriers to a layer's decomposition on metals were 51% off, mostly too high, which misses, and is no better than guessing one value for all (rev-vdW-DF2 was 50% off, and misses). The worst was four times too high, in a perfect layer that left its fragments no free site, and 3 more layers gave no value. The 10 chances that a precursor reacts at a collision were 4.2 decades off, too high in 8, which misses, and is no better than guessing one value for all (rev-vdW-DF2 was 4.0 decades off, too high in 8, and misses). About half of those references are our estimates from the dose that saturates a face, whereas the calculation is for its best site. The 12 chances that H₂ or CH₄ reacts at a collision with a metal were 1.6 decades off, too high in 12, which passes (rev-vdW-DF2 was 1.0 decades off, too high in 10, and passes). The 43 full layers' densities were 27% off, which misses. On metals the outcome was right for 42 of 43 molecules that react on heating, and 18 of 27 that leave whole, which misses. Another 5 of its slowest cases hadn't ended. No rate was checked for a precursor of Mo, Ru or Hf, on a native oxide, or for any precursor on a layer. These are calculated steps on ideal slabs, and no forecast of whether or where a film grows, even where the methods agree. A rule that we built on such steps called 22 of 50 published cases of selective deposition rightly (44%), where always saying “no selectivity” gets 25."], "members": [{"member": "H₂ [hydrogen]", "note": "C₆H₆N* + H₂ → aniline + H*. In r²SCAN+rVV10 its products lie 0.48 eV above that top, which can matter more to its rate. In r²SCAN+rVV10 that rate is 10^-7.8 s⁻¹. The layer is crowded, in that its weakest molecule gains 0.3 eV less than a lone one in r²SCAN+rVV10. Any one molecule's loss can relieve that, so a fast loss may only thin the layer.", "r²SCAN+rVV10": 2.16, "rev-vdW-DF2": 2.19, "optB88-vdW": 2.28, "HSE06-D3(BJ)": 2.17}, {"member": "H₂O [water]", "note": "C₆H₆N* + H₂O → aniline + OH*. Another proposed path, which might be lower, came to nothing in DFT. In r²SCAN+rVV10 that rate is 10^3.0 s⁻¹. The layer is crowded, in that its weakest molecule gains 0.3 eV less than a lone one in r²SCAN+rVV10. Any one molecule's loss can relieve that, so a fast loss may only thin the layer. ", "r²SCAN+rVV10": 1.04, "rev-vdW-DF2": 1.16, "optB88-vdW": 1.08, "HSE06-D3(BJ)": 1.18}], "agreement": {"margin": 0.05, "all methods": {"on_each_member's_sign": {"agree": 2, "disagree": 0}, "on_each_pair's_order": {"agree": 1, "disagree": 0}}, "rev-vdW-DF2 against r²SCAN+rVV10": {"on_each_member's_sign": {"agree": 2, "disagree": 0}, "on_each_pair's_order": {"agree": 1, "disagree": 0}, "mean_difference": 0.075, "mean_absolute_difference_as_percent_of_the_mean_size": 4.7, "mean_absolute_difference_in_changes_between_members_as_percent_of_their_mean_size": 8.0}, "optB88-vdW against r²SCAN+rVV10": {"on_each_member's_sign": {"agree": 2, "disagree": 0}, "on_each_pair's_order": {"agree": 1, "disagree": 0}, "mean_difference": 0.08, "mean_absolute_difference_as_percent_of_the_mean_size": 5.0, "mean_absolute_difference_in_changes_between_members_as_percent_of_their_mean_size": 7.1}, "HSE06-D3(BJ) against r²SCAN+rVV10": {"on_each_member's_sign": {"agree": 2, "disagree": 0}, "on_each_pair's_order": {"agree": 1, "disagree": 0}, "mean_difference": 0.075, "mean_absolute_difference_as_percent_of_the_mean_size": 4.7, "mean_absolute_difference_in_changes_between_members_as_percent_of_their_mean_size": 11.6}}}]}